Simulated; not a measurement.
{"property": "formation energy and charge levels of a defect in a 2D semiconductor or insulator", "host": "monolayer WSSe (Janus 2H)", "formula": "WSSe", "defect": "As on a site of S", "symbol": "As_S", "series": ["Atoms on a site of S, in monolayer WSSe, with what is put in changing", "Monolayers with As on the site of an anion, with the host changing"], "method": "Plane-wave PAW DFT in our DFT code, on a free-standing monolayer that repeats only in its plane, with no symmetry and no vibrations. r²SCAN+rVV10 made 57 rough relaxations in a cell of 48 sites at one k-point, from different sites, remade bonds, random moves and net spins, and from the lowest neutral shapes among 120 relaxations in a learned potential. The search had no starts from the learned potential PET-MAD. In 3,051 other cases its starts gave a neutral form over 0.1 eV (4% of a typical gap) below the other first starts' in 1.0%, and such a form of another defect in 2.4%. That test covered only neutral states. r²SCAN+rVV10 relaxed the lowest few at each charge in the main cell of 108 sites at Γ, and HSE06, which has no dispersion here, relaxed the lowest few of those, and each charge's shape at the next. r²SCAN+rVV10 also tried HSE06's lowest. rev-vdW-DF2 relaxed only r²SCAN+rVV10's lowest, or failing that HSE06's. Each of these three functionals has its own lattice, which is held. Forces were brought under 0.025 eV/Å. The charges from −2 to +2 were tried. The screened hybrid is a single point on HSE06's structure. It is r²SCAN with a share of exact exchange that follows the sheet's calculated screening, from 7% at short range to 100% at long range. Spin–orbit coupling is only in the values that name it, which are single points with any moment along the normal. Each listed charge's lowest state in the main cell was tested by our DFT code's search for lower electronic states. A charged cell is corrected to a lone defect by our own form of the dielectric-slab correction (after Komsa and others, Phys. Rev. X 4, 031044), with r²SCAN+rVV10's static polarisabilities and the far atoms' potentials.", "lab_check_and_known_error": "This kind missed its lab check for levels, sites and ionisation energies, and passed it for the type of doping. The levels were measured by tunnelling in Mo and W dichalcogenides on substrates, while these sheets are free, and are themselves uncertain by 0.1 to 0.35 eV. With spin–orbit shifts added, HSE06's one-electron levels missed 21 measured depths by 0.30 eV on average (14% of the gap, against a mark of 10%), mostly by being shallower, and ordered 87% of clearly different pairs rightly. Its charge transition levels missed 12 by 0.29 eV (15%), the screened hybrid's by 0.27 (14%), and both ordered only 55% rightly. HSE06 had the measured type of doping in 24 of 26 cases, and the site, shape or spin in 10 of 14, some of them measured on thicker crystals, and two hosts' ionisation energies missed by 3% on average. Before doubtful measurements were set aside those were 25 of 29, 10 of 15 and, for three hosts, 6%. No formation energy was checked against a measurement. In r²SCAN+rVV10, and mostly in Mo and W dichalcogenides, a cell about twice as large moved formation energies and levels by 0.02 eV on average (under 1% of the mean energy or gap), though a shallow carrier's can move by 0.2. In that functional VASP repeated 49 formation energies to 0.02 eV on average (0.7% of their mean size), and 99 levels to under 0.01 eV (0.3% of the gap). In 59 cases from across this kind, a search with three times the starts found an HSE06 state that was over 0.1 eV lower (4% of a typical gap) at 10 of 195 charges, by up to 0.85 eV, though at none in a Mo or W dichalcogenide.", "definitions": "A defect counts as named while its guests stay near their sites and no other atom leaves its own by most of a bond. Other defects of the same atoms, such as swaps, weren't searched in full. Charge transition levels are thermodynamic, between the lowest shapes and spins found at each charge, and include the weakly screened energy of charging a sheet in vacuum. Of the band gaps, only the screened hybrid's and G₀W₀'s have that energy too, so a level just beyond another method's edge (a negative depth) can be inside a free sheet's gap. The screened hybrid's depths can be a few tenths of an eV too large, as its gap is mostly wider than G₀W₀'s and lacks spin–orbit coupling. A substrate or a dielectric would narrow the gap, and make donors and acceptors shallower. A carrier spreads over the cell if its mean weight on the outer half of the atoms is over 60% of that on all. A charge that is only such a carrier isn't counted, and a method that doesn't hold a charge has no value for its levels. A defect that is positive at mid-gap acts as a donor, and one that is negative as an acceptor, while a neutral one may still be a deep trap. There two charges are given where a level lies within 0.1 eV, and a neutral defect's spread carrier counts as given up. The screening length is 2π times the in-plane polarisability. One-electron levels are Kohn–Sham eigenvalues above that method's valence band, aligned by the far atoms with no charge correction. They're among the ten bands on either side of the last filled one, less those that spread over the cell. Without spin or spin–orbit coupling each holds two electrons. HSE06's solid reservoirs have r²SCAN+rVV10's cells, which are scaled to its own minimum unless they hold layers, chains or molecules. In a limit that is rich in one of the host's elements, the monolayer sets the other's, and no further compound is considered. A method in which the monolayer is unstable against its elements has no such limits. Heights count from the bent sheet, and nearest atoms are in Å from the defect's middle, with z along the normal. Moments are Hirshfeld's. A small v is a vacancy.", "notes": ["At the charge +2, r²SCAN+rVV10 didn't hold a further hole at the defect.", "At the charge -2, r²SCAN+rVV10 didn't hold a further electron at the defect.", "In the screened hybrid the charge +1 is stable over less than 0.15 eV, which is within the method's error."], "host_values": {"vacuum": "Energies count from the mean of the two faces' vacuum levels. In HSE06 that of the S face, at positive z, lies 0.74 eV above the Se face's.", "lattice_constants_Å": {"HSE06": [3.222], "r²SCAN+rVV10": [3.234], "rev-vdW-DF2": [3.238]}, "bonds_in_HSE06_Å": {"W–S": [2.41], "W–Se": [2.52]}, "band_gap_eV": {"HSE06": 2.24, "screened hybrid": 2.76, "r²SCAN+rVV10": 1.85, "rev-vdW-DF2": 1.74, "r²SCAN+rVV10 with spin–orbit coupling": 1.58, "G₀W₀ from r²SCAN, on HSE06's structure": 2.54}, "valence_band_from_the_vacuum_eV": {"HSE06": -5.82, "screened hybrid": -6.12, "r²SCAN+rVV10": -5.67, "rev-vdW-DF2": -5.64, "r²SCAN+rVV10 with spin–orbit coupling": -5.43}, "static_screening_length_in_r²SCAN+rVV10_Å": 41.2, "formation_energy_eV_per_formula_unit": {"HSE06": -2.31, "r²SCAN+rVV10": -2.05, "rev-vdW-DF2": -1.95}}, "formation_energy_when_neutral_eV": {"from solid As (R-3m) and α-S": {"HSE06": 2.35, "r²SCAN+rVV10": 2.31, "rev-vdW-DF2": 2.22}}, "charge_with_the_Fermi_level_at_mid_gap": {"HSE06": "-1", "screened hybrid": "-1", "r²SCAN+rVV10": "-1", "rev-vdW-DF2": "-1"}, "charges_stable_within_the_gap": {"HSE06": [0, -1], "screened hybrid": [1, 0, -1]}, "charge_transition_levels": [{"transition": "(+1/0)", "caution": "Some of these results are doubtful; see the notes after them.", "from_the_vacuum_eV": {"HSE06": -6.03, "screened hybrid": -6.03, "r²SCAN+rVV10": -5.92, "rev-vdW-DF2": -5.9}, "above_the_valence_band_eV": {"HSE06": -0.21, "screened hybrid": 0.09, "r²SCAN+rVV10": -0.25, "rev-vdW-DF2": -0.26}, "below_the_conduction_band_eV": {"HSE06": 2.45, "screened hybrid": 2.67, "r²SCAN+rVV10": 2.11, "rev-vdW-DF2": 2.01}, "notes_on_the_results": {"caution": ["The defect overlaps its images, so this value depends on the cell's size. In r²SCAN+rVV10 it moves by -0.16 eV from Γ to the zone's boundary."]}}, {"transition": "(0/-1)", "caution": "Some of these results are doubtful; see the notes after them.", "from_the_vacuum_eV": {"HSE06": -5.2, "screened hybrid": -5.2, "r²SCAN+rVV10": -5.14, "rev-vdW-DF2": -5.13, "r²SCAN+rVV10 with spin–orbit coupling": -4.99}, "above_the_valence_band_eV": {"HSE06": 0.61, "screened hybrid": 0.92, "r²SCAN+rVV10": 0.52, "rev-vdW-DF2": 0.51, "r²SCAN+rVV10 with spin–orbit coupling": 0.43}, "below_the_conduction_band_eV": {"HSE06": 1.62, "screened hybrid": 1.85, "r²SCAN+rVV10": 1.33, "rev-vdW-DF2": 1.24, "r²SCAN+rVV10 with spin–orbit coupling": 1.15}, "notes_on_the_results": {"caution": ["In r²SCAN+rVV10 with spin–orbit coupling a carrier spreads over the cell, unlike in HSE06."]}}], "agreement_of_the_methods": "HSE06, r²SCAN+rVV10 and rev-vdW-DF2 agree on the sign of the formation energy from the elements, and span 0.13 eV, or 6% of the largest. HSE06, screened hybrid, r²SCAN+rVV10 and rev-vdW-DF2 agree on its charge at mid-gap. From the vacuum, the 4 functionals' (+1/0) levels span 0.13 eV, or 6% of HSE06's gap. From the vacuum, the 4 functionals' (0/-1) levels span 0.07 eV, or 3% of HSE06's gap.", "states": [{"charge": 1, "method": "HSE06", "net_spin_μB": 0, "structure": "One As lies 0.25 Å outwards from a site of S, with 3 W at 2.55 (×2) and 2.59 Å.", "Bader_charges_e": ["As -0.28"], "one_electron_levels_in_the_gap_eV": {"HSE06": ["0.27: empty, 62% on W, 17% on Se, 13% on S, 8% on As"]}, "charge_correction_eV": 0.71, "nearest_atoms": ["As 0.00 0.00 1.87", "W -0.01 -1.87 0.08", "W 1.66 0.84 0.12", "W -1.67 0.84 0.11", "Se 0.00 -0.02 -1.57", "S 1.62 2.75 1.61", "S -1.63 2.74 1.61", "S 1.61 -2.81 1.61", "S -1.62 -2.81 1.61", "S -3.27 -0.04 1.64", "S 3.26 -0.04 1.64"]}, {"charge": 0, "method": "HSE06", "net_spin_μB": 1, "structure": "One As lies 0.24 Å outwards from a site of S, with 3 W at 2.55 (×2) and 2.59 Å.", "largest_moments_μB": ["W 0.14", "W 0.14", "As 0.12", "W 0.10", "W 0.08"], "Bader_charges_e": ["As -0.31"], "one_electron_levels_in_the_gap_eV": {"HSE06": ["0.42: down, empty, 59% on W, 16% on Se, 13% on S, 12% on As"], "r²SCAN+rVV10 with spin–orbit coupling": []}, "nearest_atoms": ["As 0.00 0.00 1.86", "W 1.64 0.87 0.11", "W -0.01 -1.88 0.08", "W -1.65 0.87 0.11", "Se 0.00 -0.02 -1.57", "S 1.62 2.76 1.61", "S -1.63 2.76 1.61", "S 1.61 -2.81 1.61", "S -1.62 -2.81 1.61", "S -3.26 -0.03 1.63", "S 3.25 -0.03 1.63"]}, {"charge": -1, "method": "HSE06", "net_spin_μB": 0, "structure": "One As lies 0.22 Å outwards from a site of S, with 3 W at 2.55 Å.", "Bader_charges_e": ["As -0.37"], "one_electron_levels_in_the_gap_eV": {"HSE06": ["0.01: filled, 53% on W, 23% on S, 14% on As, 10% on Se"], "r²SCAN+rVV10 with spin–orbit coupling": []}, "charge_correction_eV": 0.77, "nearest_atoms": ["As 0.00 0.00 1.84", "W 0.00 -1.87 0.10", "W 1.62 0.93 0.10", "W -1.62 0.93 0.10", "Se 0.00 0.00 -1.58", "S 1.61 -2.79 1.61", "S -1.61 -2.79 1.61", "S -1.61 2.80 1.61", "S 3.23 0.00 1.61", "S 1.61 2.80 1.61", "S -3.23 0.00 1.61"]}], "run_times": ["r²SCAN+rVV10 single point in our DFT code (48 atoms): 16 s on 4 vCPUs (AMD EPYC).", "r²SCAN+rVV10 rough relaxations of the search, up to eight in turn, in our DFT code, 15 runs (48 atoms): 58 to 1,406 s each on 4 vCPUs (AMD EPYC 9755).", "relaxations with a learned potential, and not DFT (48 atoms): 4 s on one shared H100.", "r²SCAN+rVV10 single point in our DFT code, 5 runs (108 atoms): 33 to 130 s each on 16 vCPUs (AMD EPYC, AMD EPYC 9755).", "r²SCAN+rVV10 relaxation in our DFT code, 8 runs (108 atoms): 119 to 386 s each on 16 vCPUs (AMD EPYC 9755, Intel Xeon Platinum 8488C).", "HSE06 single point in our DFT code (108 atoms): 14 s on one H200.", "HSE06 relaxation in our DFT code, 4 runs (108 atoms): 12 to 28 s each on one H100.", "HSE06 search for a lower electronic state in our DFT code, 3 runs (108 atoms): 41 to 104 s each on one H100.", "r²SCAN+rVV10 search for a lower electronic state in our DFT code, 3 runs (108 atoms): 368 to 610 s each on 16 vCPUs (Intel Xeon 6975P-C).", "screened hybrid single point in our DFT code (108 atoms): 34 s on one H200.", "screened hybrid single point with a search for a lower electronic state in our DFT code, 3 runs (108 atoms): 42 to 116 s each on one H100.", "rev-vdW-DF2 single point in our DFT code (108 atoms): 26 s on 16 vCPUs (AMD EPYC).", "rev-vdW-DF2 relaxation with a search for a lower electronic state in our DFT code, 3 runs (108 atoms): 84 to 287 s each on 16 vCPUs (AMD EPYC 9755, Intel Xeon 6975P-C).", "r²SCAN+rVV10 spin–orbit single point in our DFT code (108 atoms): 15 s on one H200.", "r²SCAN+rVV10 spin–orbit single point with a search for a lower electronic state in our DFT code, 3 runs (108 atoms): 21 to 38 s each on one H100."]}